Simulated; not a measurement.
{"formula": "CaAlSiN3", "space_group": "Cc", "property": "an insulator's gap by GW with its levels iterated, and r²SCAN's screening held", "method": {"name": "evGW₀, starting from the crystal as relaxed in r²SCAN", "program": "VASP 6.6.1; our DFT code", "as_run": ["evGW₀, by VASP on top of our DFT code's G₀W₀, on the structure that r²SCAN relaxed in our DFT code, without spin–orbit coupling or phonons. The levels in G are iterated, while the orbitals and the screening stay r²SCAN's."], "by_quantity": ["band gap, least direct gap: evGW₀"], "in_general": "The quasiparticle levels are put back into the Green's function until they reproduce themselves, while the orbitals and the screening stay r²SCAN's. That suits s and p semiconductors, and fails where r²SCAN's bands are poor. Spin–orbit coupling and phonons are left out. On nine simple solids it missed measured gaps, with phonons' effect removed, by 0.1 eV on average and 0.4 at worst. Our DFT code calculates the first step and VASP the further cycles. Our own scripts extrapolate the first step in plane waves and k-points, add the cycles' change, and interpolate onto denser bands.", "caveats": ["Those differ slightly, which adds to the error of any difference between the runs, and can by itself fail a check.", "Al and Si are usually mixed on one site. Here they are ordered, in Cc."]}, "notes": ["evGW₀, by VASP on top of our DFT code's G₀W₀, on the structure that r²SCAN relaxed in our DFT code, without spin–orbit coupling or phonons. The levels in G are iterated, while the orbitals and the screening stay r²SCAN's."], "structure": {"cell": {"a": 9.85, "b": 5.648, "c": 5.041, "beta": 90.12}, "sites": [["Ca", "4a", 0, 0.1874, 0], ["Al", "4a", 0.1765, 0.3407, 0.4675], ["Si", "4a", 0.3278, 0.1569, 0.9725], ["N", "4a", -0.0051, 0.2535, 0.5072], ["N", "4a", 0.2164, 0.3604, 0.1046], ["N", "4a", 0.2921, 0.1157, 0.6307]], "relaxed_in": "r²SCAN", "starting_structure": "a guess, made by putting its elements into the structure of NaSi2N3 from the Materials Project"}, "values": {"band_gap_by_evGW₀_in_eV": 5.9, "least_direct_gap_by_evGW₀_in_eV": 5.94}, "notes_on_the_results": {"notes": ["Band gap by evGW₀: 5.90 eV, indirect, from a point near k = (0, 0, 0.17) to Γ. At their nearest, the two edges' k-points lie 0.21 Å⁻¹ apart. The least direct gap is 5.94 eV, at Γ. Here k is in the reciprocal axes of the conventional cell.", "Between the two edge states r²SCAN gives a gap of 3.82 eV, one step of GW from it gives 5.63 and evGW₀ gives 5.90.", "One step keeps only the share Z of the correction, 0.79 at the top and 0.83 at the bottom, and iterating the levels restores part of the rest.", "Convergence: the first step is our DFT code's, extrapolated in its k-mesh and basis, with a remainder that is fitted to higher cutoffs in small cells. What the cycles add to it is VASP's, on 32 k-points with the screening cut off at 100 eV. The numerical error is about ±0.10 eV, its largest part from the first step's extrapolations."], "on_the_method": {"caveats": ["The numerical error is about ±0.10 eV, its largest part from the first step's extrapolations."], "uncertainty_of_the_calculation": {"band gap": "0.1 eV"}}}, "run_times": {"this_calculation": ["Our DFT code, G₀W₀@r²SCAN quasiparticle energies with their ground state, 3 runs (12 atoms, 350 bands, 100 eV screening cutoff): from 11 s (6 k-points) to 62 s (48 k-points) on 4 vCPUs (AMD EPYC), summing to 1.7 min.", "Our DFT code, G₀W₀@r²SCAN quasiparticle energies with their ground state, 2 runs (12 atoms, 6 k-points): 68 s (383 bands, 105 eV screening cutoff) and 2.4 min (715 bands, 165 eV screening cutoff) on 4 vCPUs (AMD EPYC).", "Our DFT code, G₀W₀@r²SCAN quasiparticle energies with their ground state (12 atoms, 6 k-points, 1,375 bands, 260 eV screening cutoff): 4.0 min on 16 vCPUs (AMD EPYC).", "Our DFT code, r²SCAN single point with band energies (12 atoms, 72 k-points, bands at 19 k-points): 7 s on 4 vCPUs (AMD EPYC)."]}}